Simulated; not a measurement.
{"formula": "SnP2O7", "space_group": "P-1", "property": "Bader charges", "method": {"name": "r²SCAN, with Bader's analysis of the density", "program": "our DFT code", "known_error": "In our tests on over 100 crystals, our DFT code's and VASP's mean charges of an element differed by 0.01 e in the median, and by about 0.3 e at most, in perchlorates, where our DFT code's match a calculation with all the electrons."}, "notes": ["Sites are numbered by element in the order of the structure's list, and are given only where an element's atoms differ by 0.05 e or more.", "A Bader charge is not an oxidation state: in a salt it's usually smaller, and in an alloy it also counts how the atoms share the space.", "Our own script averages the atoms' charges, and gives any maximum of the density on a bond between two like atoms of a non-metal or metalloid to those atoms.", "The values leave out spin–orbit coupling.", "The remaining notes are on the crystal's structure and ground state.", "The gap in r²SCAN is typically 20 to 30% too narrow, by our tests."], "structure": {"cell": {"a": 5.116, "b": 6.764, "c": 8.415, "alpha": 68.66, "beta": 88.81, "gamma": 88.8}, "sites": [["Sn", "2i", 0.2419, 0.2104, 0.2312], ["P", "2i", 0.2474, 0.1161, 0.6636], ["P", "2i", 0.2768, 0.4512, 0.8127], ["O", "2i", 0.0356, 0.9407, 0.2842], ["O", "2i", 0.0958, 0.6414, 0.7396], ["O", "2i", 0.1765, 0.2867, 0.9781], ["O", "2i", 0.2857, 0.344, 0.6733], ["O", "2i", 0.3099, 0.1494, 0.4804], ["O", "2i", 0.4372, 0.9623, 0.7866], ["O", "2i", 0.4439, 0.4843, 0.1746]], "relaxed_in": "r²SCAN", "starting_structure": "a calculated one from the Materials Project"}, "values": {"mean_charges_e": {"Sn": 2.79, "P": 3.92, "O": -1.52}, "charges_of_unlike_sites_e": {"O1": -1.49, "O2": -1.52, "O3": -1.5, "O4": -1.6, "O5": -1.52, "O6": -1.5, "O7": -1.5}, "mean_basin_volumes_Å3": {"Sn": 9.3, "P": 2.8, "O": 16.3}}, "ground_state": {"method": "r²SCAN", "program": "our DFT code", "energy_above_hull_meV_per_atom": 0, "magnetic_order": "none"}, "notes_on_the_results": {"notes": ["The basins leave out 5% of the cell, where the density is under 0.001 electrons per bohr³."]}, "run_times": {"this_property": ["Our DFT code, r²SCAN single point with Bader charges (20 atoms, 144 k-points): 20 s on 16 vCPUs (AMD EPYC)."]}}